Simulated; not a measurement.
{"subject": "4H-SiC with N on 0.781% of the C sites (3.8×10²⁰ cm⁻³)", "series": ["Dopants on 0.781% of the C sites of 4H-SiC (3.8×10²⁰ cm⁻³)", "N on C in 4H-SiC"], "host": {"name": "4H-SiC", "space_group": "P6_3mc", "conventional_vectors_ang": {"a": [1.539, -2.665, 0.0], "b": [-3.078, 0.0, 0.0], "c": [0.0, 0.0, -10.077]}, "about": "Its lattice was relaxed beforehand in our DFT code, with r²SCAN.", "conduction_edge_at": "M", "valence_edge_at": "Γ"}, "cell": {"about": "One neutral dopant in a periodic cell with the undoped lattice, so the dopants form an ordered array, all of them substitutional, with no pairs, clusters or compensating defects. It doesn't show whether so much can be dissolved, or how much of it would be active in a real sample. In particular, one neutral dopant can't form a negative DX centre by taking another's electron.", "formula": "Si128C127N", "nearest_dopants_apart_ang": 12.3, "vectors_ang": [[12.311, 0.0, 0.0], [-6.156, 10.662, 0.0], [0.0, 0.0, 20.154]]}, "structure": {"method": "r²SCAN in VASP 6.6.1 (our patched build), on a k-mesh of 3×3×3, through Γ, with our own optimiser. PBEsol first relaxed 12 starts with no symmetry in a cell of 72 atoms: the dopant on each of the 2 distinct sites, and on the best one or two, with its neighbours moved out or in, with a bond broken in either of two ways, and shaken. r²SCAN then relaxed the lowest few there, each with the symmetry that it nearly had, and the best once more with no symmetry and a bond stretched. The lowest, and up to three others that might be lower at this concentration, were then relaxed in this cell. A form with less symmetry is taken only if it's lower by about 0.03 eV. In r²SCAN, a dopant whose valence differs from the replaced atom's began with a moment, and unless one is given lost it, or was lower without it. A hybrid's own relaxation, which wasn't run, might trap a carrier that this leaves free.", "site": "C 2b, beside 4 Si (hexagonal)", "point_group": "3m", "keeps_the_site's_symmetry": true, "dopant's_move_ang": 0.0, "bonds_ang": ["Si 1.911", "Si 1.911", "Si 1.911", "Si 1.917"], "the_replaced_atom's_bonds_ang": ["Si 1.883", "Si 1.883", "Si 1.883", "Si 1.895"], "atoms_near_the_dopant_ang": ["N 0.000 0.000 0.000", "Si 1.561 0.901 0.634", "Si -1.561 0.901 0.634", "Si 0.000 -1.803 0.634", "Si 0.000 0.000 -1.917", "C 1.527 0.881 2.501", "C -1.527 0.881 2.501", "C 0.000 -1.763 2.501", "C -1.526 2.654 0.001", "C 1.536 -2.649 0.001", "C 3.062 -0.006 0.001", "C 1.526 2.654 0.001", "C -3.062 -0.006 0.001", "C -1.536 -2.649 0.001", "C 1.533 0.885 -2.502", "C -1.533 0.885 -2.502", "C 0.000 -1.771 -2.502", "Si 1.543 -0.891 3.149", "Si 0.000 3.562 0.635", "Si 0.000 1.782 3.149", "Si 3.084 -1.781 0.635", "Si -3.084 -1.781 0.635", "Si -1.543 -0.891 3.149", "Si -1.538 2.672 -1.895", "Si 1.545 -2.668 -1.895", "Si 3.083 -0.004 -1.895", "Si 1.538 2.672 -1.895", "Si -3.083 -0.004 -1.895", "Si -1.545 -2.668 -1.895"], "other_forms": [{"energy_over_it_eV": 0.03, "site": "C 2a, beside 4 Si (quasi-cubic)", "point_group": "3m", "keeps_the_site's_symmetry": true, "dopant's_move_ang": 0.0, "bonds_ang": ["Si 1.912", "Si 1.913", "Si 1.913", "Si 1.913"]}], "notes": ["Another site or form lies close, and the other methods might prefer it."]}, "lattice_strain": {"method": "r²SCAN in VASP 6.6.1 (our patched build): the doped cell's stress, less the undoped cell's and corrected for the plane waves' cutoff and the forces left on its atoms, over the host's stiffness. This is the strain that would free the cell, to first order, averaged over the dopant's orientations. It includes the free carriers' own effect. The bands below are at the undoped lattice, and the gap's further change is the undoped host's under this strain, in r²SCAN.", "known_error": "Against measured lattices, for 17 dopants in Si, Ge, diamond, GaAs, GaSb and two oxides, the median error in the strain over the dopants' density was 0.25 Å³, or 9%, with every sign right, which passed our check. In those oxides, Nb's in SrTiO₃ was 1% too large, and Sn's in In₂O₃ 37% too small. It has no layered host.", "mean_linear_strain_percent": -0.027, "by_axis_percent": {"across c": -0.026, "along c": -0.03}, "linear_strain_over_the_dopants'_density_ang3": -0.72, "gap's_further_change_eV": 0.001}, "bands": {"method": "Each method is a self-consistent run in VASP 6.6.1 (our patched build) on the structure above, with a Gaussian smearing of 0.08 eV and no spin–orbit coupling. Our own script unfolds its orbitals by projecting them on the host's Bloch states. A doped cell's band edge is where most of the weight of the host's edge state has gone, so the dopant's own states may lie in the gap beyond it. Where the dopant splits degenerate states, an edge or valley is the mean of those that fold onto one k-point of the cell. Changes are from the same cell with no dopant, and an edge's own shift is against the mean potential at the cores of the host's atoms beyond the dopant's neighbours. A share on an atom is that of the weight within all the atoms' spheres. Carriers count as free where over half of their orbital (or 35%, if that gives a whole number of them) lies on the host's few states nearest the edge, or nearly all on its nearest dozen, and the edge itself holds some. Two filled orbitals that share one such state evenly count as one. The plane waves reach 430 eV, with the PAW files C_GW, N_GW and Si_GW. The undoped host's Fermi surface for that many carriers comes from fine k-meshes of its primitive cell, in the same method, at 0 K, and gives the rigid bands' values. The unfolded band's shift and slope at 4 pairs of k-points then give the values with the dopant, and those with the same carriers in a uniform background in its place. Those points lie away from the array's Bragg planes, on HSE06's surface for the nearest of 0.5, 1, 2 or 3 carriers in the cell. An ordered array also slows an orbital just by mixing in the host's states that it folds nearby, as a random alloy wouldn't. So the slope is divided by that which the same mixture of up to 14 of the nearest would have in the rigid bands. The Fermi level and the edges keep the array's repulsion between those states, except among nearly level ones, whose mean is taken. The optical mass is ne²/ε₀ωp², with ωp unscreened, so a measured plasma edge lies lower by about √ε∞. It has no enhancement by phonons. None of these functionals has the carriers' dynamical screening, which narrows a real doped crystal's gap, and only the hybrid has part of their exchange. The array folds host states near the conduction edge onto each other, and the dopant's self-consistent potential mixes them. The scattering potential is the root-mean-square matrix element between those that first become nearly level, about 0.00 eV from the edge and 1.18 Å⁻¹ apart, times the cell's volume. Where a second band is nearly level at the same wavevector, the mean includes the element with it too, which may be zero by symmetry. In the Born approximation the rate of scattering between them goes as its square. It isn't a mobility, and says nothing of scattering between other states. It's left out where the dopant mixes them strongly with further levels.", "known_error": "The masses missed our check against measured plasma energies: for 10 pairs of host and dopant, HSE06's median error was 32%, and the meta-GGAs' 19 to 34%. In HSE06, Mo in In₂O₃ got no mass, and counts as a miss. P in Ge was within 1%, Sn in In₂O₃ about 10% too light, C in GaAs 45% too heavy, and Nb in SrTiO₃ 65% too light. Two labs' masses for Al in ZnO themselves differ by a factor of 1.8. The rise of the absorption edge, or of the Fermi level over the valence edge, missed our check: for 10 donors in oxides and GaN, HSE06's was always above the measured one, by a median of 0.24 eV, or 82%, and the meta-GGAs' by 0.23 to 0.29 eV. It had the right order in 39 of the 41 pairs of one lab's samples that differ by over 0.05 eV. The gap's narrowing by carriers missed our check: for Si in β-Ga₂O₃ and Zn in GaAs, HSE06 gave only about 12% of that inferred from measurements, and the meta-GGAs about 5%. In our tests on F in ZnO and Al in Si, a cutoff of 620 eV with finer grids moved the meta-GGAs' change of gap, Fermi level and mass by at most 1%. For Al in 54 atoms of Si, a finer k-mesh moved HSE06's by 3%, 1% and under 1%. The array's shape matters. For 147 dopants in two shapes of cell, scaled to one concentration, r²SCAN's change of gap differed by a median of 0.012 eV (28% of it), and for one in ten by over 0.04 eV, or more than its own size. Between two shapes of cell, for 120 donors and acceptors in r²SCAN, the dopant's effect on the Fermi level differed by a median of 0.006 eV (2% of its depth), and for one in ten by over 0.04 eV (9%). Its effect on the mass differed by under 4% of the mass for nine in ten.", "r²SCAN, a meta-GGA": {"k_mesh": "3×3×3, through Γ", "spin": "It was run without spin.", "outcome": "Each dopant gives 1 free electron to the host's conduction band, or 3.8×10²⁰ cm⁻³.", "undoped_gap_eV": 2.605, "gap_change_eV": -0.007, "conduction_edge": {"shift_eV": -0.023, "weight_kept_percent": 92, "on_the_dopant_percent": 0.6}, "valence_edge": {"shift_eV": -0.016, "weight_kept_percent": 99, "on_the_dopant_percent": 0.1}, "free_electrons": {"with_the_dopant": {"fermi_level_above_the_conduction_edge_eV": 0.192, "fermi_level_above_the_valence_edge_eV": 2.789, "optical_mass_in_electron_masses": 0.427, "unscreened_plasma_energy_eV": 1.1}, "undoped_in_a_uniform_background": {"gap_change_eV": -0.003, "fermi_level_above_the_conduction_edge_eV": 0.212, "optical_mass_in_electron_masses": 0.406, "unscreened_plasma_energy_eV": 1.13}, "undoped_with_rigid_bands": {"fermi_level_above_the_conduction_edge_eV": 0.212, "optical_mass_in_electron_masses": 0.406, "optical_mass_by_axis": {"across c": 0.388, "along c": 0.446}, "unscreened_plasma_energy_eV": 1.13, "states_at_the_fermi_level_per_eV_cm3": 4e+21}, "rigid_bands'_change_with_spin_orbit_coupling": {"fermi_level's_depth_eV": 0.0, "optical_mass_percent": 0}}, "band_at_the_fermi_surface": {"slope_over_the_undoped_band's": 0.95, "at_each_pair_of_k_points": [0.87, 0.89, 1.0, 0.99], "with_only_the_seven_nearest_put_down_to_the_array": 0.95, "with_the_array's_own_slowing": 0.93, "weight_kept_percent": 81, "on_the_dopant_percent": 1.3, "mostly_in_its_shell": "s", "on_the_replaced_atom_when_undoped_percent": 0.1}, "scattering_potential_for_electrons_eV_ang3": 34.0}, "TASK, a meta-GGA made for band gaps": {"k_mesh": "3×3×3, through Γ", "spin": "It was run without spin.", "outcome": "Each dopant gives 1 free electron to the host's conduction band, or 3.8×10²⁰ cm⁻³.", "undoped_gap_eV": 2.955, "gap_change_eV": -0.013, "conduction_edge": {"shift_eV": -0.031, "weight_kept_percent": 96, "on_the_dopant_percent": 0.4, "split_between": [{"shift_eV": -0.06, "weight_percent": 30}, {"shift_eV": -0.017, "weight_percent": 66}]}, "valence_edge": {"shift_eV": -0.017, "weight_kept_percent": 99, "on_the_dopant_percent": 0.1}, "free_electrons": {"with_the_dopant": {"fermi_level_above_the_conduction_edge_eV": 0.23, "fermi_level_above_the_valence_edge_eV": 3.172, "optical_mass_in_electron_masses": 0.404, "unscreened_plasma_energy_eV": 1.14}, "undoped_in_a_uniform_background": {"gap_change_eV": -0.01, "fermi_level_above_the_conduction_edge_eV": 0.246, "optical_mass_in_electron_masses": 0.389, "unscreened_plasma_energy_eV": 1.16}, "undoped_with_rigid_bands": {"fermi_level_above_the_conduction_edge_eV": 0.245, "optical_mass_in_electron_masses": 0.39, "optical_mass_by_axis": {"across c": 0.384, "along c": 0.402}, "unscreened_plasma_energy_eV": 1.16, "states_at_the_fermi_level_per_eV_cm3": 3e+21}}, "band_at_the_fermi_surface": {"slope_over_the_undoped_band's": 0.96, "at_each_pair_of_k_points": [0.9, 0.92, 1.0, 1.0], "with_only_the_seven_nearest_put_down_to_the_array": 0.97, "with_the_array's_own_slowing": 0.96, "weight_kept_percent": 91, "on_the_dopant_percent": 1.0, "mostly_in_its_shell": "s", "on_the_replaced_atom_when_undoped_percent": 0.2}, "scattering_potential_for_electrons_eV_ang3": 37.0}, "LAK, a meta-GGA made for gaps and bonding": {"k_mesh": "3×3×3, through Γ", "spin": "It was run without spin.", "outcome": "Each dopant gives 1 free electron to the host's conduction band, or 3.8×10²⁰ cm⁻³.", "undoped_gap_eV": 3.008, "gap_change_eV": -0.015, "conduction_edge": {"shift_eV": -0.031, "weight_kept_percent": 90, "on_the_dopant_percent": 0.6, "split_between": [{"shift_eV": -0.069, "weight_percent": 24}, {"shift_eV": -0.013, "weight_percent": 74}]}, "valence_edge": {"shift_eV": -0.016, "weight_kept_percent": 99, "on_the_dopant_percent": 0.1}, "free_electrons": {"with_the_dopant": {"fermi_level_above_the_conduction_edge_eV": 0.182, "fermi_level_above_the_valence_edge_eV": 3.175, "optical_mass_in_electron_masses": 0.443, "unscreened_plasma_energy_eV": 1.08}, "undoped_in_a_uniform_background": {"gap_change_eV": -0.009, "fermi_level_above_the_conduction_edge_eV": 0.207, "optical_mass_in_electron_masses": 0.42, "unscreened_plasma_energy_eV": 1.11}, "undoped_with_rigid_bands": {"fermi_level_above_the_conduction_edge_eV": 0.207, "optical_mass_in_electron_masses": 0.421, "optical_mass_by_axis": {"across c": 0.405, "along c": 0.457}, "unscreened_plasma_energy_eV": 1.11, "states_at_the_fermi_level_per_eV_cm3": 4e+21}}, "band_at_the_fermi_surface": {"slope_over_the_undoped_band's": 0.95, "at_each_pair_of_k_points": [0.87, 0.89, 1.0, 1.0], "with_only_the_seven_nearest_put_down_to_the_array": 0.96, "with_the_array's_own_slowing": 0.93, "weight_kept_percent": 74, "on_the_dopant_percent": 1.6, "mostly_in_its_shell": "s", "on_the_replaced_atom_when_undoped_percent": 0.1}}, "no_result": {"HSE06": "It wasn't run in this cell."}, "agreement": "The methods agree on the number of free carriers. At the undoped lattice the gap changes by no more than 0.01 eV in r²SCAN, and narrows in TASK and LAK. Against the rigid bands', the optical mass changes by no more than 8% in r²SCAN, TASK and LAK."}, "run_times": ["PBEsol relaxation of a doped cell in VASP, 12 runs (72 atoms): 187 to 567 s each on 8 vCPUs (AMD EPYC, Intel Xeon).", "r²SCAN relaxation of a doped cell in VASP, 5 runs (72 to 256 atoms): 398 to 5,337 s each on 32 vCPUs (AMD EPYC, Intel Xeon).", "r²SCAN bands of the doped cell in VASP (256 atoms): 3,158 s on 32 vCPUs (AMD EPYC).", "r²SCAN bands of the undoped cell in VASP (256 atoms): 3,267 s on 32 vCPUs (Intel Xeon).", "r²SCAN bands of the undoped cell with carriers in a uniform background in VASP (256 atoms): 6,161 s on 32 vCPUs (AMD EPYC).", "TASK bands of the doped cell in VASP (256 atoms): 5,609 s on 32 vCPUs (Intel Xeon).", "TASK bands of the undoped cell in VASP (256 atoms): 3,277 s on 32 vCPUs (AMD EPYC).", "TASK bands of the undoped cell with carriers in a uniform background in VASP (256 atoms): 3,029 s on 32 vCPUs (AMD EPYC).", "LAK bands of the doped cell in VASP (256 atoms): 7,198 s on 32 vCPUs (Intel Xeon).", "LAK bands of the undoped cell in VASP (256 atoms): 4,668 s on 32 vCPUs (Intel Xeon).", "LAK bands of the undoped cell with carriers in a uniform background in VASP (256 atoms): 2,923 s on 32 vCPUs (AMD EPYC).", "r²SCAN stress of the doped cell in VASP (256 atoms): 3,727 s on 32 vCPUs (AMD EPYC).", "r²SCAN stress of the undoped cell in VASP (256 atoms): 3,316 s on 32 vCPUs (AMD EPYC)."]}